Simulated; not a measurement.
{"series": "Reduction of M(V) with 1 × fluoride, at a net charge of −2, to M(IV), with a proton for each electron", "what_changes": "the element M", "about": "These values are gathered from the members' own records, and the series may have further members that aren't given here. A pair of members is compared in the methods that have both. The methods disagree on it if two put it in opposite orders, each by more than any stated margin, and it's otherwise too close to tell if one is within that margin. Signs are counted likewise. A percentage is null where the mean size is within the margin. Agreement between methods doesn't show that they're right.", "quantities": [{"quantity": "standard potential against the hydrogen electrode, in V, with 12 outer waters", "methods_and_checks": ["Single points in def2-TZVPD and SMD water, with any CCSD(T) in a local approximation (DLPNO) and near its basis limit, on B3LYP-D4's structures and vibrations of the lowest forms that a learned potential proposed, at 25 °C. Any CCSD(T) has ωB97M-V's outer waters. All methods share their arrangements, which scatter by about 6 kJ/mol a solute, so small differences between members may be chance. Against 76 potentials that were measured, or follow from measured constants, ωB97M-V's values with 12 outer waters were 0.20 V off on average (34% of their mean size), with a mean error of +0.12. The other methods' average misses were: PBE0-D3(BJ) 0.19, r²SCAN-D4 0.31, CCSD(T) 0.08 (on 12). Between like-charged cases that differ only in the ion or the ligand, the 104 changes were off by 35% of their measured mean size, and 96% of the 83 of 0.2 V or more had the right sign. Within one oxidation state, the 46 changes were off by 14% of their measured mean size, and 100% of the 35 of 0.2 V or more had the right sign. The check of ωB97M-V, whose marks were 0.3 V, 50% and 85%, was passed."], "members": [{"member": "V", "note": "[VO₃F]²⁻ + H₂O + H⁺ + e⁻ ⇌ [VOF(OH)₃]²⁻.", "ωB97M-V": 0.67, "PBE0-D3(BJ)": 0.4, "r²SCAN-D4": -0.04}, {"member": "Mo", "note": "[MoOF(OH)₄]²⁻ + H⁺ + e⁻ ⇌ [MoF(OH)₅]²⁻.", "ωB97M-V": -0.27, "PBE0-D3(BJ)": -0.33, "r²SCAN-D4": -0.63}], "agreement": {"margin": 0.05, "all methods": {"on_each_member's_sign": {"agree": 1, "disagree": 0, "too_close_to_tell": 1}, "on_each_pair's_order": {"agree": 1, "disagree": 0}}, "PBE0-D3(BJ) against ωB97M-V": {"on_each_member's_sign": {"agree": 2, "disagree": 0}, "on_each_pair's_order": {"agree": 1, "disagree": 0}, "mean_difference": -0.165, "mean_absolute_difference_as_percent_of_the_mean_size": 35.1, "mean_absolute_difference_in_changes_between_members_as_percent_of_their_mean_size": 22.3}, "r²SCAN-D4 against ωB97M-V": {"on_each_member's_sign": {"agree": 1, "disagree": 0, "too_close_to_tell": 1}, "on_each_pair's_order": {"agree": 1, "disagree": 0}, "mean_difference": -0.535, "mean_absolute_difference_as_percent_of_the_mean_size": 113.8, "mean_absolute_difference_in_changes_between_members_as_percent_of_their_mean_size": 37.2}}}, {"quantity": "standard potential against the hydrogen electrode, in V, with no outer waters", "methods_and_checks": ["Single points in def2-TZVPD and SMD water, with any CCSD(T) in a local approximation (DLPNO) and near its basis limit, on B3LYP-D4's structures and vibrations of the lowest forms that a learned potential proposed, at 25 °C. Each species' form was chosen by ωB97M-V, allowing for outer waters, and so needn't be its lowest without them, or in another method. Against 76 potentials that were measured, or follow from measured constants, ωB97M-V's values with no outer waters were 0.47 V off on average (83% of their mean size), with a mean error of +0.43. The other methods' average misses were: PBE0-D3(BJ) 0.36, r²SCAN-D4 0.27, LC-ωPBE-D3(BJ) 0.44, CCSD(T) 0.29 (on 12). Between like-charged cases that differ only in the ion or the ligand, the 104 changes were off by 29% of their measured mean size, and 99% of the 83 of 0.2 V or more had the right sign. Within one oxidation state, the 46 changes were off by 18% of their measured mean size, and 100% of the 35 of 0.2 V or more had the right sign. The check of ωB97M-V, whose marks were 0.3 V, 50% and 85%, was missed."], "members": [{"member": "V", "note": "[VO₃F]²⁻ + H₂O + H⁺ + e⁻ ⇌ [VOF(OH)₃]²⁻.", "ωB97M-V": 0.52, "PBE0-D3(BJ)": 0.29, "r²SCAN-D4": -0.17, "LC-ωPBE-D3(BJ)": 0.46}, {"member": "Mo", "note": "[MoOF(OH)₄]²⁻ + H⁺ + e⁻ ⇌ [MoF(OH)₅]²⁻.", "ωB97M-V": -0.28, "PBE0-D3(BJ)": -0.39, "r²SCAN-D4": -0.67, "LC-ωPBE-D3(BJ)": -0.22}], "agreement": {"margin": 0.05, "all methods": {"on_each_member's_sign": {"agree": 1, "disagree": 1}, "on_each_pair's_order": {"agree": 1, "disagree": 0}}, "PBE0-D3(BJ) against ωB97M-V": {"on_each_member's_sign": {"agree": 2, "disagree": 0}, "on_each_pair's_order": {"agree": 1, "disagree": 0}, "mean_difference": -0.17, "mean_absolute_difference_as_percent_of_the_mean_size": 42.5, "mean_absolute_difference_in_changes_between_members_as_percent_of_their_mean_size": 15.0}, "r²SCAN-D4 against ωB97M-V": {"on_each_member's_sign": {"agree": 1, "disagree": 1}, "on_each_pair's_order": {"agree": 1, "disagree": 0}, "mean_difference": -0.54, "mean_absolute_difference_as_percent_of_the_mean_size": 135.0, "mean_absolute_difference_in_changes_between_members_as_percent_of_their_mean_size": 37.5}, "LC-ωPBE-D3(BJ) against ωB97M-V": {"on_each_member's_sign": {"agree": 2, "disagree": 0}, "on_each_pair's_order": {"agree": 1, "disagree": 0}, "mean_difference": 0.0, "mean_absolute_difference_as_percent_of_the_mean_size": 15.0, "mean_absolute_difference_in_changes_between_members_as_percent_of_their_mean_size": 15.0}}}]}